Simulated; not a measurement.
{"formula": "MgCN2", "space_group": "R-3m", "property": "point defect", "of": {"defect": "Zn on Mg's site"}, "method": {"name": "DD-RSH-CAM supercell at one k-point, with the atoms held where r²SCAN left them after a search in PBEsol, and corrected for its size", "program": "VASP 6.6.1, with our DFT code for the band gap and the permittivities, and pydefect 0.10.1 for the correction", "known_error": "This sort of defect wasn't checked systematically, but donors' levels deeper than 0.1 eV were 0.4 eV from measured ones on average, and anion vacancies' 0.2 eV."}, "notes": ["Charges from +2 to −2 were calculated, in a supercell of 60 atoms whose images lie 9.5 Å apart. There, at one mean-value k-point, away from Γ, VASP relaxed 13 defect structures with PBEsol, and then, with r²SCAN, the best at each charge that the defect held. A relaxation stops, often at its first step in the second functional, once it is predicted to gain under 4 meV more in the first or 8 meV in the second, and that gain is counted. One that runs out of steps may have up to 50 meV left. The size correction (after Kumagai and Oba) uses a static permittivity of 6.1 to 12.1 by axis.", "VASP then ran DD-RSH-CAM on four of the defect's structures and on the perfect cell, with the atoms held. Those are the states that were stable in r²SCAN or might become so, and the hybrid hasn't tested any other charge. The valence-band top is the perfect cell's highest level, moved by r²SCAN's step from its k-point to the true top, and the gap of 6.7 eV is DD-RSH-CAM's by our DFT code. DD-RSH-CAM's share of exact exchange falls from 100% at short range to 31% at long range, which is the inverse of the crystal's electronic permittivity, and is half way between at 0.3 Å.", "An electron that might trap itself beside it wasn't sought. Only the nearest neighbours are listed, so longer bonds may be left out.", "The remaining notes are on the crystal's structure and ground state.", "The gap in r²SCAN is typically 20 to 30% too narrow, by our tests."], "caution": "Some of these results are doubtful; see the notes after them.", "structure": {"cell": {"a": 3.264, "c": 14.125}, "sites": [["Mg", "3a", 0, 0, 0], ["C", "3b", 0, 0, 0.5], ["N", "6c", 0, 0, 0.4134]], "relaxed_in": "r²SCAN", "starting_structure": "a calculated one from the Materials Project"}, "values": {"host_band_gap_eV": 6.73, "stable_charges": null, "transition_levels": [{"charges": "+1/0", "above_valence_band_eV": null, "below_conduction_band_eV": null}, {"charges": "0/-2", "above_valence_band_eV": 5.88, "below_conduction_band_eV": 0.85}]}, "ground_state": {"method": "r²SCAN", "program": "our DFT code", "energy_above_hull_meV_per_atom": 0, "magnetic_order": "none"}, "notes_on_the_results": {"notes": ["The study in r²SCAN has these doubts. A hole traps itself beside it by 0.30 eV, and in the perfect crystal by 0.18 eV, so the defect hardly binds it, and the energy and levels at a charge of +1 aren't counted. The hybrid ran only on its structures, so a level beside a charge of +1 isn't settled here either.", "As the Fermi level rises through the gap, the defect's charge seems to go from +1 to 0, then −2. (+1/0) isn't settled, and came out 0.42 eV above the valence-band top and 6.31 eV below the conduction-band bottom. (0/−2) lies 5.88 eV above the valence-band top and 0.85 eV below the conduction-band bottom. It takes more than one electron at once (negative U), and there the charge −1 lies 0.16 eV higher.", "Counting from the valence-band top, the study from r²SCAN's energies, in HSE06's gap of 5.1 eV, has (+1/0) at 0.30 eV; (0/−1) at 4.72 eV; (−1/−2) at 4.91 eV. That puts (+1/0) 4.78 eV, (0/−1) 0.36 eV and (−1/−2) 0.17 eV below HSE06's conduction-band bottom. That study's energy at a charge of +1 isn't plain r²SCAN's, whose self-interaction tends to spread a carrier. The trapped hole's energy is taken from its orbital, as calculated in the same structure without that carrier. Not all of that study's levels are settled.", "At a charge of 0, it has 6 N at 2.19 Å, where Mg had 6 N at 2.20 Å. At a charge of +1, with one unpaired electron and 58% of the atoms' spin on two N, it has 6 N at 2.09 to 2.38 Å, where Mg had 6 N at 2.20 Å. At a charge of −2, it has 6 N at 2.53 to 2.56 Å, where Mg had 6 N at 2.20 Å.", "With self-interaction taken out, the study in r²SCAN traps a hole 0.30 eV from the valence-band top, at a charge of +1. Methods can differ by half an eV or more on such a carrier, even on one structure.", "In the study in r²SCAN, the last electron at a charge of −2 is bound hardly more deeply, if at all, than one that traps itself in the perfect crystal, which gains 0.82 eV with its self-interaction avoided. So it may belong or pass to the host, and that charge may not be stable.", "The remaining notes are on the crystal's structure and ground state.", "Learned potentials relaxed some other structures of this formula and put them higher, and DFT didn't calculate them, so one may still be lower."]}, "run_times": {"this_property": ["Our DFT code, r²SCAN DFPT permittivity and Born charges with their ground state (4 atoms, 196 k-points, 196-point k-mesh for the density and further k-points of its own for the field's response): 6 s on 4 vCPUs (AMD EPYC).", "Our DFT code, RPA@r²SCAN dielectric matrix at one q-point with its ground state (4 atoms, 16 k-points, 390 empty bands, 150 eV screening cutoff): 3 s on 4 vCPUs (AMD EPYC).", "Our DFT code, DD-RSH-CAM single point (4 atoms, 108 k-points): 3 s on 16 vCPUs (AMD EPYC).", "Our DFT code, DD-RSH-CAM's screened stand-in single point with band energies (4 atoms, 108 k-points, bands at 3 k-points): 7 s on 16 vCPUs (AMD EPYC).", "Our DFT code, r²SCAN single point (4 atoms, 196 k-points): 2 s on 4 vCPUs (AMD EPYC).", "Our DFT code, HSE06 single point with band energies (4 atoms, 108 k-points, bands at 3 k-points): 5 s on 16 vCPUs (AMD EPYC).", "Our DFT code, r²SCAN single point with band energies (4 atoms, 392 k-points, bands at 4 k-points): 2 s on 4 vCPUs (AMD EPYC).", "Our DFT code, r²SCAN DFPT Γ-point phonons, permittivity and Born charges with their ground state (4 atoms, 196 k-points, 196-point k-mesh for the density and further k-points of its own for the field's response): 5 s on 4 vCPUs (AMD EPYC).", "pydefect, finite-size charge corrections, 19 runs: 2 to 4 s each on 4 vCPUs (AMD EPYC), summing to 44 s.", "Its runs, timed or not, include those on the perfect crystal, and the semilocal search for the defect's structures."]}}